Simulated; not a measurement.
{"material": "amorphous Zr₂₉Ti₂₈Sr₂₃Si₂₀ oxide", "nominal_atomic_percent": {"O": 63.9, "Si": 7.22, "Sr": 8.3, "Ti": 10.11, "Zr": 10.47}, "how_its_cells_were_made": "The learned potential PET-MAD-S 1.6 cooled 6 melts of about 99 atoms (starting temperature 3900 to 4200 K) at 85 to 93 K/ps, with its pressure corrected to DFT's, to 45% of their starting temperature, and then to 300 K in a few ps. VASP, in r²SCAN+rVV10 without spin, then relaxed each glass's atoms and volume at 0 K. Springs kept the hot anions from pairing. So fast a quench leaves more disorder than a real glass has, and the composition may really crystallise or unmix.", "cell": "Number 1 of 6. One cell's values scatter about the glass's.", "atoms_in_the_cell": {"O": 62, "Si": 7, "Sr": 8, "Ti": 10, "Zr": 10}, "structure": {"method": "A learned potential's quench, last relaxed in r²SCAN+rVV10 by our DFT code.", "cubic_cell_side_angstrom": 10.945, "positions_angstrom": {"O": [[6.49, 1.83, 1.55], [2.86, 8.35, 3.58], [10.18, 6.06, 6.94], [5.87, 8.24, 9.72], [9.05, 5.52, 3.01], [7.59, 2.85, 9.96], [6.81, 3.48, 5.31], [6.3, 5.67, 10.05], [4.76, 7.28, 1.9], [7.58, 6.55, 5.52], [7.46, 1.79, 7.75], [3.9, 6.65, 10.23], [4.59, 1.99, 7.16], [9.37, 3.68, 8.1], [3.61, 1.26, 2.24], [8.84, 6.82, 9.75], [10.82, 6.19, 0.83], [4.05, 4.17, 8.45], [3.75, 0.76, 4.93], [1.12, 4.97, 8.43], [5.19, 10.0, 0.79], [9.64, 0.09, 7.84], [6.15, 5.32, 3.6], [4.68, 3.05, 3.72], [8.26, 9.59, 5.72], [2.85, 0.81, 10.7], [2.17, 7.14, 6.98], [3.22, 5.73, 3.14], [9.27, 8.37, 1.26], [10.56, 8.59, 7.46], [2.07, 2.48, 3.88], [9.42, 2.68, 2.02], [6.26, 0.52, 5.6], [9.82, 8.02, 4.22], [1.36, 10.4, 8.07], [0.4, 1.19, 10.03], [8.08, 4.54, 0.77], [9.8, 3.97, 5.53], [0.56, 4.15, 2.53], [10.57, 9.47, 10.37], [4.84, 2.83, 10.53], [5.44, 0.65, 9.45], [0.35, 10.48, 5.67], [4.96, 7.32, 4.63], [2.1, 4.18, 0.02], [0.37, 2.34, 7.54], [3.51, 9.45, 9.47], [2.08, 8.88, 0.66], [4.39, 10.33, 7.07], [0.63, 6.14, 4.35], [4.44, 4.79, 5.56], [7.11, 7.9, 3.38], [6.94, 10.0, 7.93], [8.81, 0.98, 10.9], [10.27, 4.0, 10.47], [7.0, 4.31, 7.9], [8.76, 1.58, 5.74], [5.02, 6.69, 7.76], [0.74, 7.1, 9.64], [1.77, 4.34, 6.08], [8.79, 10.55, 2.98], [0.33, 10.91, 1.92]], "Si": [[6.47, 6.77, 4.37], [4.8, 0.71, 6.22], [3.94, 7.22, 3.32], [3.55, 1.85, 3.72], [10.93, 10.2, 7.21], [5.27, 6.74, 9.34], [5.54, 4.12, 4.59]], "Sr": [[4.32, 4.79, 0.83], [1.32, 2.1, 1.26], [2.6, 9.32, 5.8], [8.01, 7.9, 7.57], [0.73, 8.02, 2.62], [7.28, 6.92, 1.18], [10.49, 1.29, 4.15], [2.47, 2.32, 8.77]], "Ti": [[7.75, 0.24, 6.63], [10.16, 7.66, 10.69], [8.44, 9.11, 4.01], [0.78, 5.13, 10.31], [8.15, 3.16, 6.52], [7.94, 2.5, 0.86], [5.27, 9.97, 8.76], [9.85, 4.53, 1.75], [0.58, 7.01, 7.79], [0.12, 4.01, 7.02]], "Zr": [[4.8, 0.99, 0.57], [9.64, 10.45, 1.08], [1.64, 10.26, 10.1], [8.2, 4.74, 9.55], [1.82, 4.61, 4.04], [3.98, 8.51, 0.32], [9.72, 1.75, 9.08], [3.48, 5.44, 7.15], [5.75, 2.82, 8.72], [9.65, 6.04, 4.87]]}}, "density": {"method": "The volume that VASP's r²SCAN+rVV10 gave after the learned potential's quench.", "known_error": "It was 4% from the measured density (root mean square) in 45 oxide glasses and dense films.", "g_per_cm3": 4.15}, "thermal_conductivity": {"method": "Calculated by the harmonic theory of Allen and Feldman, in r²SCAN+rVV10 without spin, by our plane-wave PAW DFT code. That relaxed the cell's atoms again at its volume, to 0.003 eV/Å, and found its force constants by perturbation theory, at 500 eV and Γ. They were interpolated to 4×4×4 wavevectors, with the long-ranged forces of the Born charges. A mode's diffusivity sums its couplings to the others by the heat flux, and we gave that sum's delta function a Gaussian's standard deviation of 1.2 meV, which is four spacings of the lower half of the modes. The modes have Bose–Einstein statistics, and the structure is frozen at every temperature. Anharmonicity, the long free paths of sound waves, any electrons' heat and a film's interfaces are left out.", "known_error": "It usually reads low, and it failed its check on films. For about 55 bulk oxide glasses at room temperature, it gave a median 0.8 of the measured value, and 0.65 to 1.1 for eight in ten. About a quarter of those were measured as diffusivities, which we multiplied by our own heat capacities. For 19 oxide and nitride films the median was 0.8 too, but that range was 0.5 to 1.6, and it predicted the changes between one laboratory's films no better than assuming none. In–Zn and In–Ga–Zn oxides read 0.45 to 0.75, and no oxide of Hf or Zr could be checked. Other temperatures are nearly unchecked, and the cold values can be much lower still, as Si₃N₄'s was at 100 K.", "at_300_k_w_per_m_k": 0.779, "along_x_y_and_z_at_300_k_w_per_m_k": [0.759, 0.833, 0.746], "by_temperature_w_per_m_k": {"100 K": 0.4, "150 K": 0.544, "200 K": 0.649, "250 K": 0.724, "300 K": 0.779, "400 K": 0.85, "500 K": 0.891, "600 K": 0.915}}, "dielectric_response": {"method": "Perturbation theory in r²SCAN+rVV10 by our DFT code, on a shifted 2×2×2 mesh, with the ions' part from the harmonic modes at Γ. One soft mode can dominate that part in a cell.", "known_error": "These weren't themselves checked against measurements. In 356 oxide cells both constants were a median 2% above those of a method in VASP, whose static constant erred by about 25% against measured oxides. That one was 1.6 to 1.8 times too high for five of nine films with much La or Zr, and only 0.4 to 0.6 of the four highest measured constants, those of Nb₂O₅, SrTa₂O₆, LaLuO₃ and a bismuth borate.", "electronic_dielectric_constant": 3.76, "static_dielectric_constant": 15.6, "mean_born_charges_e": {"O": -2.23, "Si": 3.53, "Sr": 2.62, "Ti": 4.34, "Zr": 4.89}}, "run_times": ["r²SCAN+rVV10 relaxation, perturbation theory with a field and Allen–Feldman sums in our DFT code (97 atoms): 663 s on 16 vCPUs (AMD EPYC)."]}